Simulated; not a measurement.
{"formula": "Ag2Zn3Al3", "space_group": "C2/m", "property": "optical response and colour of a metal", "method": {"name": "r²SCAN", "program": "dft", "known_error": "In our tests on 21 metals, its reflectance near 633 nm missed the measured one by 4 percentage points in the median, but by 19 to 28 in copper, TiN and AuAl₂, and in an earlier test by 38 in VN."}, "notes": ["The spectrum is that of independent particles, without local fields or spin–orbit coupling. The free electrons' damping isn't calculated, but taken as 0.1 eV. The transitions between bands are smeared by 0.1 eV, and their lifetimes, which would smooth peaks and dips, are left out.", "A reflectance is a flat surface's at normal incidence, and the colour is that of its mirror reflection in daylight. They and ε are means over polarisations. The film is free-standing and has that mean ε, and the sunlight is AM1.5G. The sphere is far smaller than the wavelength, and a value for a range is a mean over photon energy.", "r²SCAN puts the filled d bands of Ag too high, so any transitions from them begin too low, in a true metal by some tenths of an eV.", "The lowest plasmon is taken as the first energy at which ε₁ rises through zero with an ε₂ under 2, or under 5 if that zero is sharp. The strongest peak of energy loss can lie far higher. Over 8 eV ε₁ often grazes zero, so the plasmon can be many eV wide, and another zero could have counted. Its energy hasn't been tested against measurement."], "values": {"unscreened_plasma_energy_of_free_electrons_eV": 7.14, "least_unscreened_plasma_energy_over_polarisations_eV": 4.93, "polarisation_of_plasmon_and_onset": "in the direction in which the crystal conducts best", "lowest_plasmon_eV": 12.85, "interband_onset_eV": null, "reflectance_percent": {"450 nm": 80, "550 nm": 75, "633 nm": 75, "650 nm": 75}, "permittivity_at_633_nm": {"ε1": -17, "ε2": 29}, "interband_ε2": {"0.5 eV": 110, "0.75 eV": 71, "1 eV": 50, "1.25 eV": 39, "1.5 eV": 35, "2 eV": 29, "3 eV": 13, "5 eV": 2.3}, "plasmonic_quality_−ε1/ε2_at_633_nm": 0.57, "colour_CIELAB": {"L*": 89, "a*": 1, "b*": -3, "C*": 3}, "sunlight_absorbed_by_an_opaque_piece_percent": 22, "daylight_through_a_10_nm_film_percent": 12, "width_of_hyperbolic_range_eV": 0.0, "absorption_of_a_small_sphere_in_water_um2_per_um3": {"400 to 700 nm": 6.2, "700 to 1350 nm": 2.1}, "mean_interband_ε2_from_800_to_2500_nm": 56}, "structure": {"cell": {"a": 11.823, "b": 4.776, "c": 5.023, "beta": 115.59}, "sites": [["Ag", "4i", 0.2504, 0, 0.1962], ["Zn", "2a", 0, 0, 0], ["Zn", "4i", 0.1204, 0, 0.5713], ["Al", "2d", 0, 0.5, 0.5], ["Al", "4i", 0.3741, 0, 0.8407]], "relaxed_in": "r²SCAN", "starting_structure": "a calculated one from the Alexandria database"}, "ground_state": {"method": "r²SCAN", "program": "dft", "energy_above_hull_meV_per_atom": 74, "magnetic_order": "none"}, "notes_on_the_results": {"notes": ["The free electrons' plasma energy is 7.14 eV (8.4 along b, 7.6 at 4° from c and 4.9 nearly perpendicular to the bc plane). The plasmon is given for light polarised in the direction in which the crystal conducts best. With the transitions between bands, the lowest plasmon lies at 12.85 eV, where that polarisation's ε₁ rises through zero and ε₂, with the free electrons' part, is 0.86.", "For light polarised in the direction in which the crystal conducts best, the ε₂ of the transitions between bands is already over 1 at 0.3 eV, the lowest energy that is looked at, so no onset is given. A clear window, in which it stays under 1 just above the plasmon, is looked for only where the plasmon lies under 5 eV.", "At 633 nm, by axis, ε is −30 + 25i at 5° from c, −28 + 22i along b and 8.5 + 41i nearly perpendicular to the bc plane. Depending on the polarisation, the reflectance runs from 62 to 81%, a contrast of 19 points.", "The absorption of a small sphere of it in water has no strong, clear peak between 0.5 and 5 eV, but rises to 120 μm² per μm³ by 5 eV. The sphere's plasmon needs ε₁ near −3.5 and a small ε₂.", "From 0.92 eV to 2.22 eV, ε₁ is negative for one polarisation and positive for another. But to count as hyperbolic it has to be larger in size than ε₂ in both, and no such range is 0.05 eV wide. Within that stretch it comes nearest at 1.20 eV, where ε is −71 + 39i along b and 16 + 31i nearly perpendicular to the bc plane."]}, "run_times": {"this_property": ["r²SCAN single point with independent-particle optics (8 atoms, 480 k-points, 83 bands, k·p interpolation between the k-points): 4.4 min on 4 vCPUs (Intel Xeon)."]}}